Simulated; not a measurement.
{"formula": "Ag(PF6)2", "space_group": "P-1", "property": "magnetic ordering temperature, exchange couplings and magnons", "method": {"name": "r²SCAN+rVV10 fit to collinear orders' energies, with a classical Monte Carlo", "program": "The DFT code and UppASD 6.0.2", "known_error": "Our tests had too few crystals with such spins to give its error."}, "notes": ["These values belong to the calculated collinear order, which may well not be the real one, and another order would have others.", "The couplings are from the energies of collinear orders, with the relaxed crystal held. 14 runs were made, in cells of up to 30 atoms. The k-meshes have 30 to 36 points.", "The model leaves out anisotropy, which can hold a collinear order against a small gain.", "The Curie–Weiss temperature is much rougher than an ordering temperature, and can have the wrong sign where couplings compete.", "A coupling's neighbours are the number of such pairs that an atom of its first site has, on average.", "With the same couplings, quantum spins S would have mean-field and Curie–Weiss temperatures (S + 1)/S times as large as these classical ones.", "The remaining notes are on the crystal's structure and ground state.", "Without a U, the gap in r²SCAN+rVV10 of a compound with moments on an open d shell can be several times too narrow.", "r²SCAN+rVV10 can choose the wrong magnetic order, or give one to a crystal that really has none."], "caution": "Some of these results are doubtful; see the notes after them.", "values": {"curie_temperature_K": null, "mean_field_temperature_K": null, "curie_weiss_temperature_K": 6.2, "model_keeps_the_order": false, "magnon_bandwidth_meV": null, "mean_spins_with_what_they_induce_μB": {"Ag": 1.0}, "chief_couplings": [{"pair": "Ag–Ag", "distance_Å": 4.92, "neighbours": 2, "J_meV": 0.0}, {"pair": "Ag–Ag", "distance_Å": 5.0, "neighbours": 2, "J_meV": 0.79}, {"pair": "Ag–Ag", "distance_Å": 5.48, "neighbours": 2, "J_meV": 0.02}, {"pair": "Ag–Ag", "distance_Å": 8.1, "neighbours": 2, "J_meV": 0.0}, {"pair": "Ag–Ag", "distance_Å": 8.35, "neighbours": 2, "J_meV": 0.0}, {"pair": "Ag–Ag", "distance_Å": 8.8, "neighbours": 2, "J_meV": 0.0}, {"pair": "Ag–Ag", "distance_Å": 9.34, "neighbours": 2, "J_meV": 0.0}]}, "structure": {"cell": {"a": 4.921, "b": 4.998, "c": 8.105, "alpha": 75.05, "beta": 88.1, "gamma": 67.13}, "sites": [["Ag", "1a", 0, 0, 0], ["P", "2i", 0.2488, 0.5224, 0.735], ["F", "2i", 0.0923, 0.285, 0.2617], ["F", "2i", 0.1933, 0.3042, 0.6453], ["F", "2i", 0.2272, 0.2902, 0.9327], ["F", "2i", 0.2858, 0.7424, 0.5701], ["F", "2i", 0.314, 0.7239, 0.8593], ["F", "2i", 0.4019, 0.6772, 0.2344]], "relaxed_in": "r²SCAN+rVV10", "starting_structure": "a guess, made by putting other elements into another crystal's structure, and relaxing or resizing it with learned potentials"}, "ground_state": {"method": "r²SCAN+rVV10", "program": "dft", "energy_above_hull_meV_per_atom": 18, "magnetic_order": "ferromagnetic", "kind_of_order_is_decided_in_this_method": false}, "notes_on_the_results": {"notes": ["They are fitted to E = −Σ J e·e over pairs of unit vectors, so a positive J favours parallel spins. There are 7 couplings, out to 9.3 Å, which take in those of longer bonds. The fit has no separate term for 3 bonds within that reach, the shortest at 8.27 Å, so their couplings are either missing or taken in by others. They have as many terms as there are energies, so nothing tests the fit. Divalent silver is like divalent copper, for which KCuF₃ came out over four times too warm, and it has hardly been tested here.", "All of one atom's couplings add up to: Ag +1.60 meV.", "Cooled in UppASD, the model ends in another collinear order, 0.01 meV per spin below this order. That gain is 1.6% of the cooled state's energy. In that state the Ag–Ag pairs at 8.80 Å that are parallel in this order have a mean cosine of −1.00, and the Ag–Ag pairs at 9.34 Å that are parallel in this order have a mean cosine of −1.00.", "In a classical Monte Carlo (UppASD) the cooled state orders at 1.5 K, against 6.3 K in mean field. Since that state isn't the collinear order that was calculated, neither of its temperatures is given as a value. In one direction its order has next to no stiffness, since its layers or chains are hardly coupled or since couplings cancel, and a lone layer or chain of such spins never quite orders. So the Monte Carlo's figure is only an estimate: the temperature at which the order spreads across the finite sample that was simulated, or across one of its layers. Whether and where the real crystal orders would depend on its anisotropy and on quantum fluctuations, which are left out.", "The remaining notes are on the crystal's structure and ground state.", "The magnetic order is undecided, since the lowest states are too close to rank with confidence."]}, "run_times": {"this_property": ["r²SCAN+rVV10 single point, 14 runs (30 atoms, spin-polarised): from 9 s (30 k-points) to 15 s (36 k-points) on 16 vCPUs (AMD EPYC), summing to 2.8 min.", "UppASD, classical Heisenberg Monte Carlo temperature scan with the model's ground state (1 spin and 7 couplings per cell, supercells of some thousands of spins): 41 s on 16 vCPUs (AMD EPYC).", "Together these used 55 vCPU-minutes."]}}